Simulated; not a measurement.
{"subject": "Segregation of Mo in place of Al to the (101)[010] symmetric tilt boundary of CuAl2 (θ phase)", "series": ["Guests in place of Al at the (101)[010] symmetric tilt boundary of CuAl2 (θ phase), in which the guest changes", "Mo in place of Al at the grain boundaries of CuAl2 (θ phase), in which the boundary changes"], "method": "Plane-wave PAW r²SCAN, at a cutoff of 450 eV, with no spin–orbit coupling, zero-point energy or entropy. The periodic cell has 168 sites and one guest for every 0.92 nm² of the boundary, 9.8 Å from its images. Its size is fixed, and its second boundary, whose atoms are held, is 13.3 Å away. The learned potential PET-MAD proposed forms at the boundary from 42 starts. r²SCAN relaxed 5 of those forms, mostly the likeliest to be lowest. The perfect crystal, in a cell of 96 sites, was searched likewise. Throughout, the perfect crystal included, the guest replaces one Al atom. It may prefer another sort of site, which isn't compared here. A guest beside a vacancy wasn't tried, and a large one may lie lower there. Relaxations ran to 0.015 eV/Å, looser than the program's default, on 4 k-points with a Gaussian smearing of 0.25 eV. Each energy is a single point on 23 k-points, at a smearing of 0.15 eV, with a search for lower electronic states, extrapolated to no smearing. In those the program solves a few k-points and interpolates to the rest, which isn't its default, and the search's trials take a coarser mesh. The other cells' meshes are about as dense. The other methods are such single points on r²SCAN's lowest structures, scaled to their own volume of CuAl2: PBEsol (360 eV, lengths × 1.0011) and RPBE (360 eV, lengths × 1.0199). Neighbours are an element's atoms up to 1.25 times as far as its nearest. A segregation energy is a form's energy less that of the guest's lowest form in the perfect crystal, so a negative one means that the boundary binds it. Whether the guest would dissolve or precipitate isn't tested.", "known_errors": "In our tests on 6 cases in conducting compounds, twice the area moved the lowest segregation energy by 0.03 eV on average (3% of the mean size, and at most 0.05 eV), and the change in the work of separation by 0.02 eV on average (2% of the mean size, and at most 0.03 eV). Harder searches on other potentials found a form over 0.05 eV lower, in the bulk or at the boundary, in 1 of 20 random cases, and on the faces in 1 of 20. The wider cells were of NiAl, RuAl and TiN, the searches were in those, ZrN and TaN, and neither had a silicide or an antisite.", "lab_check": "Too few measurements could be compared to pass or fail our segregation energies in conducting compounds. Against the only one, a loosely measured free energy in NiAl, r²SCAN bound the guest too strongly, by 438% of the measured size.", "clean_boundary": {"method": "r²SCAN", "crystal": "θ phase", "disorientation_deg": 77.37, "energy_J_m2": 0.232, "excess_volume_A": 0.16, "work_of_separation_J_m2": 2.21, "roomiest_hole_radius_A": 1.97, "roomiest_hole_radius_in_the_bulk_A": 1.85, "repeat_in_coincidence_cells": 1, "found_by": "A search of 2,770 trials on interatomic potentials, ranked by the learned PET-MAD, varied the grains' slide, the boundary's number of atoms and its repeat, at the crystal's composition. r²SCAN relaxed the lowest candidates, and this is the lowest of those that ended soundly, or the simplest that ties with it. Another form lies within 3% of its energy."}, "in_the_perfect_crystal": [{"form": "in place of Al", "r²SCAN": {"site_without_the_guest": {"neighbours": "4 Cu at a mean 2.56 Å and 11 Al at a mean 3.04 Å", "Voronoi_volume_A3": 15.6}, "guest_off_that_site_A": 0.41, "guest_to_neighbours_A": {"Al": [2.54, 2.87, 2.87, 2.88, 2.88, 2.91, 2.92, 3.01, 3.01], "Cu": [2.75, 2.75, 2.76, 2.76]}, "guest_Voronoi_volume_A3": 15.7, "largest_move_of_the_host_A": 0.24, "guest_Bader_charge_e": -0.57}}], "at_the_boundary": [{"form": "in place of Al, 1.4 Å from the plane", "such_places_per_nm2": 8.67, "r²SCAN": {"site_without_the_guest": {"neighbours": "4 Cu at a mean 2.58 Å and 11 Al at a mean 3.07 Å", "Voronoi_volume_A3": 16.3}, "guest_off_that_site_A": 0.7, "guest_to_neighbours_A": {"Al": [2.59, 2.72, 2.75, 2.76, 2.82, 2.91, 2.95, 2.97, 3.15], "Cu": [2.83, 2.91, 2.95, 2.96, 3.44]}, "guest_Voronoi_volume_A3": 16.4, "largest_move_of_the_host_A": 0.35, "guest_Bader_charge_e": -0.88, "segregation_energy_eV": -0.28}}, {"form": "in place of Al, 2.4 Å from the plane", "such_places_per_nm2": 8.67, "r²SCAN": {"site_without_the_guest": {"neighbours": "4 Cu at a mean 2.59 Å and 9 Al at a mean 2.98 Å", "Voronoi_volume_A3": 15.8}, "guest_to_neighbours_A": {"Al": [2.57, 2.65, 2.81, 2.9, 2.91, 2.92, 3.01, 3.06, 3.15], "Cu": [2.66, 2.7, 2.76, 2.79]}, "guest_Voronoi_volume_A3": 15.5, "largest_move_of_the_host_A": 0.21, "guest_Bader_charge_e": -0.77, "segregation_energy_eV": -0.12}}, {"form": "in place of Al, 3.5 Å from the plane", "such_places_per_nm2": 8.67, "r²SCAN": {"site_without_the_guest": {"neighbours": "4 Cu at a mean 2.54 Å and 10 Al at a mean 3.04 Å", "Voronoi_volume_A3": 15.7}, "guest_to_neighbours_A": {"Al": [2.56, 2.76, 2.8, 2.88, 2.9, 2.95, 3.03, 3.07], "Cu": [2.66, 2.69, 2.7, 2.71]}, "guest_Voronoi_volume_A3": 15.4, "largest_move_of_the_host_A": 0.29, "guest_Bader_charge_e": -0.77, "segregation_energy_eV": 0.12}}, {"form": "in place of Al, on the plane (the roomiest site)", "such_places_per_nm2": 4.34, "r²SCAN": {"site_without_the_guest": {"neighbours": "4 Cu at a mean 2.61 Å and 13 Al at a mean 3.23 Å", "Voronoi_volume_A3": 17.3}, "guest_off_that_site_A": 0.56, "guest_to_neighbours_A": {"Al": [2.65, 2.79, 2.85, 2.86, 2.89, 2.93, 2.96, 3.09, 3.13, 3.14], "Cu": [2.66, 2.69, 2.72, 3.18]}, "guest_Voronoi_volume_A3": 16.4, "largest_move_of_the_host_A": 0.29, "guest_Bader_charge_e": -0.69, "segregation_energy_eV": 0.2}}, {"form": "in place of Al, on the plane (the tightest site)", "such_places_per_nm2": 4.34, "r²SCAN": {"site_without_the_guest": {"neighbours": "4 Cu at a mean 2.48 Å and 9 Al at a mean 2.94 Å", "Voronoi_volume_A3": 14.5}, "guest_off_that_site_A": 0.58, "guest_to_neighbours_A": {"Cu": [2.53, 2.53, 2.73, 2.85], "Al": [2.56, 2.56, 2.66, 2.68, 2.68, 2.78]}, "guest_Voronoi_volume_A3": 14.5, "largest_move_of_the_host_A": 0.21, "guest_Bader_charge_e": -1.61, "segregation_energy_eV": 0.39}}], "lowest_form": {"segregation_energy_eV": {"r²SCAN": -0.28, "PBEsol": -0.22, "RPBE": -0.27}, "agreement": "The methods agree on the sign. In r²SCAN, PBEsol and RPBE the boundary binds the guest. They span 0.06 eV, or 21% of the largest."}, "cohesion": {"method": "The cell is parted at the weakest cut that was found for the clean boundary (others may be as weak) by 13 Å of vacuum, with a dipole correction, and relaxed. The change in the work of separation is the guest's energy on the faces less that in its lowest form at the boundary (Rice and Wang's measure), so a positive one strengthens it and a negative one embrittles it. This is ideal brittle parting, with no plasticity, and it matters only as far as the guest gathers there. r²SCAN relaxed 3 of the potential's forms on the faces.", "lab_check": "Too few measurements could be compared to pass or fail our changes to cohesion in conducting compounds. r²SCAN had the right sign for 0 of 2 guests that mechanical tests find to strengthen NiAl's boundaries, or for 2 of 2 with the guest left where the cut finds it. No other compound was checked.", "with_the_guest_in_its_lowest_form_on_or_just_under_either_face": {"form": "in place of Al, 1.6 Å beneath the outermost plane of a face that ends in Al and Cu", "r²SCAN": {"site_without_the_guest": {"neighbours": "4 Cu at a mean 2.54 Å and 9 Al at a mean 2.99 Å", "Voronoi_volume_A3": 16.3}, "guest_off_that_site_A": 0.93, "guest_to_neighbours_A": {"Al": [2.63, 2.7, 2.72, 2.77, 2.85, 2.93, 2.93, 2.95], "Cu": [2.8, 2.9, 2.99, 3.03, 3.31, 3.34]}, "guest_Voronoi_volume_A3": 17.0, "largest_move_of_the_host_A": 0.82, "guest_Bader_charge_e": -0.8, "change_in_work_function_eV": -0.04, "segregation_energy_eV": 0.1}, "change_in_work_of_separation_eV_per_guest": {"r²SCAN": 0.38, "PBEsol": 0.34, "RPBE": 0.36}, "at_this_coverage": {"r²SCAN": {"J_m2": 0.07, "percent_of_the_clean_work": 3.0}}, "agreement": "The methods agree on the sign. In r²SCAN, PBEsol and RPBE it raises the work of separation of the boundary. They span 0.04 eV, or 11% of the largest."}, "with_the_guest_left_where_that_cut_finds_it": "the same form"}, "structure": {"about": "The lowest form at the boundary, relaxed in r²SCAN, in Å, from the guest outwards. The boundary is normal to z.", "cell": [[9.002, -3.842, 0.0], [6.001, 7.685, 0.0], [0.0, 0.0, 26.559]], "atoms": "Mo 0.00 0.00 0.00; Al -1.51 -1.27 1.69; Al -1.37 1.89 1.39; Al 1.45 -1.87 1.40; Al -1.31 -1.06 -2.18; Al 0.54 -2.59 -0.98; Cu -0.41 1.31 -2.47; Al -2.43 1.26 -0.98; Cu -0.39 2.82 -0.62; Al 0.54 0.38 2.87; Cu 2.69 -1.11 -0.52; Cu 2.58 0.43 1.39; Al 1.53 -0.23 -2.53; Al 1.44 2.57 1.11; Cu -3.22 -1.08 -0.51; Cu -3.40 0.45 1.43; Cu -0.46 -3.49 1.42; Al 3.48 1.22 -0.94; Al 1.64 2.76 -2.10; Cu -0.35 -0.22 -4.34; Cu -0.35 2.78 3.37; Al -2.53 -3.60 -0.15; Cu 2.65 -1.12 3.36; Cu 2.65 -2.61 -2.41; Cu -0.40 4.31 1.40; Al 0.54 -2.69 3.76; Al -2.49 1.24 3.76; Al 0.61 -2.56 -3.97; Al -1.35 3.64 -2.82; Al -2.42 1.27 -3.99; Cu -3.34 -2.59 -2.40; Al -2.43 4.22 -0.18; Al 4.54 -1.15 1.43; Cu -3.38 -1.10 3.39; Cu -0.33 -4.91 -0.55; Al -4.39 -1.99 1.40; Al -1.32 -4.08 -2.78; Al -4.31 -0.26 -2.75; Al 0.57 2.11 -4.66; Al 4.68 1.73 1.40; Al -1.34 -1.15 4.87; Al 4.65 -1.08 -2.09; Al 3.49 1.20 3.76; Al -2.51 -3.58 2.98; Cu -0.38 1.19 5.17; Al 3.50 1.21 -3.93; Al 1.56 -4.96 1.47; Al -5.42 0.38 -0.14; Al -2.42 -1.74 -4.66; Al 1.66 -4.93 -2.11; Al -2.44 4.19 2.99; Al 1.65 -0.29 5.55; Al 1.64 2.73 4.92; Al 1.68 -0.26 -5.85; Al 3.58 -1.75 -4.63; Al -5.46 -2.59 -0.98; Cu 2.63 3.60 -4.29; Cu 5.59 1.26 -2.42; Al -5.48 0.34 2.99; Cu 2.61 -2.64 5.23; Cu -0.37 -1.75 -6.19; Cu 2.63 -4.08 -4.30; Al -1.34 0.60 -6.53; Al -1.35 3.56 5.59; Cu -3.38 -2.64 5.23; Al 4.65 -1.13 4.91; Al -1.34 3.61 -5.84; Cu 2.62 2.09 -6.17; Cu 5.59 -0.23 -4.30; Al -1.35 -4.13 5.58; Al -4.35 -0.29 5.59; Cu -0.39 -0.28 7.07; Cu 5.61 2.70 3.39; Al -5.48 -2.62 3.77; Al -5.39 -2.57 -3.97; Al 1.65 -4.97 4.90; Al -1.34 -4.08 -5.84; Al -4.32 -0.24 -5.83; Al 0.57 -2.63 6.76; Al -2.42 1.22 6.76; Cu -3.38 2.10 -6.18; Al 1.67 -3.24 -6.52; Al 0.56 2.06 7.43; Al 3.55 1.21 6.77; Cu 5.61 1.20 5.24; Al 0.58 2.10 -7.71; Al -2.44 -1.77 7.44; Al 4.67 0.61 -6.51; Al -2.43 -1.75 -7.71; Al 6.58 2.11 -4.64; Cu 2.61 3.56 7.11; Al 3.57 -1.79 7.45; Al 0.59 -0.91 -8.38; Al -4.33 -3.24 -6.51; Cu 2.62 0.60 -8.07; Cu 2.61 -4.13 7.11; Al 3.58 -1.74 -7.71; Cu -0.38 -3.25 -8.07; Cu -3.39 0.60 -8.07; Al 1.65 -0.27 8.63; Cu -6.38 -1.74 -6.18; Cu 5.60 -0.28 7.10; Al -5.43 -2.63 6.78; Cu -0.39 -1.77 8.97; Al -2.42 2.93 -8.38; Cu -0.38 4.44 -8.07; Al -1.34 0.58 9.29; Al -1.34 3.56 8.63; Al 3.59 2.93 -8.37; Cu 2.61 2.07 8.98; Al -1.29 0.59 -9.52; Al -1.35 -4.11 8.64; Al -4.34 -0.27 8.63; Cu -3.39 2.07 8.98; Al 1.66 -3.26 9.31; Al -5.42 -0.91 -8.38; Al 6.57 2.06 7.45; Al 1.71 -3.25 -9.52; Cu 2.58 -0.94 -9.93; Al 6.58 2.10 -7.71; Cu -0.42 2.90 -9.93; Al 4.66 0.58 9.31; Cu -3.42 -0.94 -9.93; Al 1.68 1.46 -10.32; Al 4.72 0.59 -9.51; Al -1.32 -2.39 -10.32; Al 0.57 2.08 10.50; Al -4.34 -3.27 9.31; Al -2.43 -1.76 10.50; Al -4.29 -3.25 -9.51; Cu -0.42 -4.78 -9.93; Cu -6.39 -1.77 8.98; Cu 2.61 0.58 10.86; Al 0.57 -0.92 11.17; Al 3.57 -1.77 10.51; Al -4.32 1.45 -10.32; Cu -0.39 -3.26 10.86; Cu -3.39 0.58 10.86; Al -1.32 5.30 -10.32; Cu -0.39 4.43 10.86; Al -2.43 2.92 11.18; Al 0.69 -0.90 -11.88; Cu -0.34 1.36 -11.88; Al 3.57 2.92 11.18; Al -2.38 -0.03 -11.88; Al -1.29 0.59 12.31; Al 3.62 -0.03 -11.88; Cu 2.66 -2.48 -11.88; Al -5.43 -0.92 11.17; Al -2.31 2.95 -11.88; Al 0.62 3.81 -11.88; Al 0.62 -3.87 -11.88; Al 6.57 2.08 10.50; Cu -3.35 -2.48 -11.88; Al 3.69 2.95 -11.88; Al 1.71 -3.25 12.31; Cu 2.58 -0.94 12.72; Al -5.31 -0.90 -11.88; Cu -0.42 2.90 12.72; Al 4.71 0.59 12.31; Cu -3.42 -0.94 12.72; Cu 5.66 1.36 -11.88; Al 1.68 1.46 13.11; Al -1.32 -2.39 13.11; Al -4.29 -3.26 12.31; Cu -0.42 -4.78 12.72; Al -4.32 1.45 13.11; Al -1.32 5.30 13.11"}, "run_times": ["relaxations with the learned potential PET-MAD, which propose the guest's sites, 3 runs (96 to 168 atoms): 34 to 275 s each on 16 vCPUs (AMD EPYC, Intel Xeon).", "r²SCAN relaxation, 13 runs (96 to 168 atoms): 84 to 921 s each on 8 vCPUs (AMD EPYC, Intel Xeon).", "r²SCAN single point, with a search for lower electronic states, in the DFT code (96 atoms): 375 s on 8 vCPUs (AMD EPYC).", "r²SCAN single point, with a search for lower electronic states, in the DFT code, 10 runs (96 to 168 atoms): 25 to 49 s each on one H200.", "PBEsol stresses of the perfect crystal, for its lattice, in the DFT code (6 atoms): 51 s on 16 vCPUs (AMD EPYC).", "PBEsol single point, with a search for lower electronic states, in the DFT code, 2 runs (96 atoms): 158 to 201 s each on 8 vCPUs (AMD EPYC, Intel Xeon).", "RPBE stresses of the perfect crystal, for its lattice, in the DFT code (6 atoms): 49 s on 16 vCPUs (AMD EPYC).", "RPBE single point, with a search for lower electronic states, in the DFT code, 2 runs (96 atoms): 138 to 179 s each on 8 vCPUs (AMD EPYC).", "PBEsol single point, with a search for lower electronic states, in the DFT code, 4 runs (168 atoms): 16 to 26 s each on one H200.", "RPBE single point, with a search for lower electronic states, in the DFT code, 4 runs (168 atoms): 18 to 35 s each on one H200.", "r²SCAN relaxation, 3 runs (168 atoms): 19 to 28 s each on one H200."]}